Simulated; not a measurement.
{"formula": "Zr4Co2In4Sn", "space_group": "P2/m", "property": "magnetic moments under pressure", "method": {"name": "r²SCAN, from cells of slightly less and more volume with the shape and atoms relaxed, at 0 K", "program": "dft", "known_error": "In our tests of r²SCAN on three strongly magnetic metals, the net moment's fall with pressure was within 12% of the measured one in two of them, but three times too small in YFe₂, and in 29 crystals whose d ln m/d ln V was 1 or more, another meta-GGA found no magnetic order in half, and typically differed by a factor of two in the rest."}, "notes": ["The values leave out spin–orbit coupling.", "The remaining notes are on the crystal's structure and ground state.", "r²SCAN puts the magnetic metals Cr, Fe and Co too low in energy beside many of their compounds, so one that has been made can seem unstable, most of all where that element is among its competing phases.", "r²SCAN can give a metal moments that are too large, or that the real one lacks, and can choose the wrong order."], "values": {"log_moment_slope_with_log_volume": 1.45, "hydrostatic_bulk_modulus_GPa": 101}, "structure": {"cell": {"a": 7.446, "b": 3.258, "c": 9.246, "beta": 95.11}, "sites": [["Zr", "2m", 0.2948, 0, 0.559], ["Zr", "2m", 0.3144, 0, 0.149], ["Co", "2n", 0.4259, 0.5, 0.3667], ["In", "2n", 0.042, 0.5, 0.3315], ["In", "2n", 0.3415, 0.5, 0.8522], ["Sn", "1b", 0, 0.5, 0]], "relaxed_in": "r²SCAN", "starting_structure": "a calculated one, made by putting other elements into a structure from the Materials Project or the Crystallography Open Database and relaxing it with the learned potential PET-OMat"}, "ground_state": {"method": "r²SCAN", "program": "dft", "energy_above_hull_meV_per_atom": 22, "magnetic_order": "antiferromagnetic"}, "notes_on_the_results": {"notes": ["With 2% less and more volume (steps of 0.02 in ln V), and the shape and atoms relaxed, in the same magnetic order, the pressure changes by +2.11 and −1.92 GPa, which is a bulk modulus of 101 GPa. Each 1% of volume changes a by 0.34%, b by 0.34% and c by 0.32%, and the angles too.", "The integral of the spin density's size, which is 0.31 μB per atom, changes by −2.94% when squeezed and by +2.84% when stretched, so d ln m/d ln V is 1.45."]}, "run_times": {"this_property": ["r²SCAN relaxation in a fixed cell, 9 runs (22 atoms, 216 k-points, spin-polarised): from 53 s to 2.7 min (both of those: 3 steps) on 16 vCPUs, summing to 14 min."]}}